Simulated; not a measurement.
{"formula": "NbCuGa", "space_group": "Amm2", "property": "optical response and colour of a metal", "method": {"name": "r²SCAN", "program": "dft", "known_error": "In our tests on 21 metals, its reflectance near 633 nm missed the measured one by 4 percentage points in the median, but by 19 to 28 in copper, TiN and AuAl₂, and in an earlier test by 38 in VN."}, "notes": ["The spectrum is that of independent particles, without local fields or spin–orbit coupling. The free electrons' damping isn't calculated, but taken as 0.1 eV. The transitions between bands are smeared by 0.1 eV, and their lifetimes, which would smooth peaks and dips, are left out.", "A reflectance is a flat surface's at normal incidence, and the colour is that of its mirror reflection in daylight. They and ε are means over polarisations. The film is free-standing and has that mean ε, and the sunlight is AM1.5G. The sphere is far smaller than the wavelength, and a value for a range is a mean over photon energy.", "r²SCAN puts the filled d bands of Cu too high, so any transitions from them begin too low, in a true metal by some tenths of an eV.", "The lowest plasmon is taken as the first energy at which ε₁ rises through zero with an ε₂ under 2, or under 5 if that zero is sharp. The strongest peak of energy loss can lie far higher. Over 8 eV ε₁ often grazes zero, so the plasmon can be many eV wide, and another zero could have counted. Its energy hasn't been tested against measurement."], "values": {"unscreened_plasma_energy_of_free_electrons_eV": 2.75, "polarisation_of_plasmon_and_onset": "none, as they are those of the mean ε", "lowest_plasmon_eV": 17.43, "interband_onset_eV": null, "reflectance_percent": {"450 nm": 46, "550 nm": 55, "633 nm": 58, "650 nm": 59}, "permittivity_at_633_nm": {"ε1": -2.4, "ε2": 22}, "interband_ε2": {"0.5 eV": 55, "0.75 eV": 49, "1 eV": 48, "1.25 eV": 47, "1.5 eV": 35, "2 eV": 22, "3 eV": 15, "5 eV": 12}, "plasmonic_quality_−ε1/ε2_at_633_nm": 0.11, "colour_CIELAB": {"L*": 79, "a*": 0, "b*": 7, "C*": 7}, "sunlight_absorbed_by_an_opaque_piece_percent": 41, "daylight_through_a_10_nm_film_percent": 23, "width_of_hyperbolic_range_eV": 0.0, "absorption_of_a_small_sphere_in_water_um2_per_um3": {"400 to 700 nm": 15, "700 to 1350 nm": 3.7}, "mean_interband_ε2_from_800_to_2500_nm": 47}, "structure": {"cell": {"a": 7.887, "b": 5.018, "c": 8.709}, "sites": [["Nb", "4c", 0.1814, 0, 0], ["Nb", "4c", 0.3142, 0, 0.331], ["Cu", "4c", 0.2486, 0, 0.6675], ["Cu", "4d", 0, 0.2445, 0.2523], ["Ga", "2a", 0, 0, 0.4958], ["Ga", "2b", 0.5, 0, 0.8363], ["Ga", "4e", 0.5, 0.2448, 0.08]], "relaxed_in": "r²SCAN", "starting_structure": "a calculated one from the Materials Project"}, "ground_state": {"method": "r²SCAN", "program": "dft", "energy_above_hull_meV_per_atom": 51, "magnetic_order": "none"}, "notes_on_the_results": {"notes": ["The free electrons' plasma energy is 2.75 eV (2.8 along a, 2.7 along b and 2.7 along c). The mean ε₁ first rises through zero at 0.38 eV, but with an ε₂ of 73 that is too damped to count as a plasmon. The lowest zero that is sharp, or has little loss, is the plasmon at 17.43 eV.", "The mean ε₂ of the transitions between bands is already over 1 at 0.3 eV, the lowest energy that is looked at, so no onset is given. A clear window, in which it stays under 1 just above the plasmon, is looked for only where the plasmon lies under 5 eV.", "At 633 nm, depending on the polarisation, it reflects 59% along a, 56% along b and 58% along c, a contrast of 3 points.", "The absorption of a small sphere of it in water has no strong, clear peak between 0.5 and 5 eV, but rises to 40 μm² per μm³ by 5 eV. The sphere's plasmon needs ε₁ near −3.5 and a small ε₂.", "From 1.31 eV to 1.80 eV, ε₁ is negative for one polarisation and positive for another, and that is the widest of several such stretches. But to count as hyperbolic it has to be larger in size than ε₂ in both, and no such range is 0.05 eV wide. Within that stretch it comes nearest at 1.56 eV, where ε is −16 + 32i along a, 0.05 + 35i along b and 3.9 + 30i along c.", "The remaining notes are on the crystal's structure and ground state.", "The crystal lies 51 meV per atom above another structure of this formula, one from our own calculations in space group Cmcm."]}, "run_times": {"this_property": ["r²SCAN single point with independent-particle optics (12 atoms, 400 k-points, 200-point k-mesh for the optics, 166 bands, k·p interpolation between the k-points): 2.8 min on 4 vCPUs (Intel Xeon)."]}}